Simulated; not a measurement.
{"formula": "Er2Mg2Ru", "space_group": "I4/mmm", "property": "surface energy and work function", "of": {"face": "(1 0 1)", "termination": "half a plane of Ru, with Mg at 0.67 Å beneath it as cut"}, "method": {"name": "r²SCAN on a slab", "program": "our DFT code", "known_error": "In our r²SCAN tests, work functions were 0.2 eV too low on average and up to 0.7 (37 faces of 16 crystals), and five elements' mean surface energies within 21% of measurement; compounds' are untested."}, "notes": ["The surface stress is rough: in our test on one face of a metal, it went from 0.8 to 1.9 N/m with the mesh and the thickness.", "The cut leaves half of one plane on each side, and a face that ends in a whole plane can have very different values.", "The cut breaks 11.6 Er–Mg (3.44 Å), 11.6 Er–Ru (2.88 Å), 11.6 Mg–Mg (3.07 to 3.38 Å) and 5.8 Er–Er (3.38 Å) bonds per nm², for the two new faces together.", "The slab is bare and stoichiometric. A learned potential (PET-OMat) chose its cut and starting positions, from which r²SCAN relaxed it. A reconstruction may have been missed, and no other thickness was tried.", "The remaining notes are on the crystal's structure and ground state.", "Er is calculated as trivalent, with its 4f electrons held in the core, so their moment and levels are left out. Its PAW file is pslibrary's, regenerated with an added f projector that was set by agreement with VASP."], "caution": "Some of these results are doubtful; see the notes after them.", "values": {"surface_energy_J_per_m2": 1.32, "work_function_eV": 3.51, "tensile_surface_stress_averaged_over_directions_N_per_m": 0.4, "outer_atoms_move_out_from_slab_middle_A": {"Ru": -0.49}}, "structure": {"cell": {"a": 3.38, "c": 20.193}, "sites": [["Er", "4e", 0, 0, 0.4201], ["Mg", "4e", 0, 0, 0.2021], ["Ru", "2a", 0, 0, 0]], "relaxed_in": "r²SCAN", "starting_structure": "a calculated one from the Materials Project", "slab": {"atoms": 50, "thickness_A": 16.7, "surface_cell": {"a": 6.76, "b": 10.38, "gamma": 99.4}}}, "ground_state": {"method": "r²SCAN", "program": "our DFT code", "energy_above_hull_meV_per_atom": 0, "magnetic_order_without_4f_moments": "none"}, "notes_on_the_results": {"notes": ["Another cut of this face, which the learned potential puts about as low or lower, wasn't calculated to the end or failed a check."]}, "run_times": {"this_property": ["The learned potential PET-OMat, first guess at the structure, which DFT may not use (5 atoms): 10 s on 4 vCPUs (AMD EPYC).", "The learned potential PET-OMat, screening and relaxations of candidate slabs, 3 runs (at most 112 atoms): from 32 s (1 face) to 2.7 min (14 faces) on 16 vCPUs, summing to 3.8 min.", "Our DFT code, r²SCAN relaxation in a fixed cell, 6 runs (cell with vacuum): from 10 s (10 atoms, 121 k-points, 4 steps) to 3.7 min (50 atoms, 24 k-points, 6 steps) on 16 vCPUs, summing to 10 min.", "Our DFT code, r²SCAN single point, 5 runs: from 30 s (10 atoms, 256 k-points, cell with vacuum) to 95 s (5 atoms, 1,920 k-points) on 4 vCPUs (Intel Xeon), summing to 5.0 min.", "Our DFT code, r²SCAN single point, 6 runs: from 24 s (10 atoms, 880 k-points) to 4.2 min (50 atoms, 40 k-points, cell with vacuum) on 16 vCPUs, summing to 11 min.", "Together these used 7.0 vCPU-hours.", "These runs were for 6 cuts of its faces together."]}}